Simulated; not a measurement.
{"formula": "Mn2Ni2IrPtAl2", "space_group": "P-4m2", "property": "Mössbauer parameters", "of": {"nucleus": "193Ir"}, "method": {"name": "r²SCAN", "program": "dft", "known_error": "These runs use the DFT code's usual PAW data, as the ground state did."}, "notes": ["The hyperfine field rests on the calculated magnetic order, leaves out its orbital and dipolar parts, which can be as large, and isn't given as a value. It has hardly been tested at this nucleus, and may be several times off.", "Spin–orbit coupling is left out, which can move the gradients at and beside Ir and Pt. In our tests it moved some heavy elements' by next to nothing, and Bi's in Bi₂Se₃ by over half.", "The gradients are those of the magnetic state, whose order, uneven filling of the orbitals or slight distortion can give a site a gradient or an asymmetry that the structure's symmetry forbids.", "The remaining notes are on the crystal's structure and ground state.", "r²SCAN can give a metal moments that are too large, or that the real one lacks, and can choose the wrong order."], "values": {"sites": {"Ir": {"isomer_shift_mm_per_s": 0.47, "quadrupole_splitting_mm_per_s": 0.1, "Vzz_1e21_V_per_m2": 0.66, "asymmetry": 0, "Vzz_axis": "along c", "contact_hyperfine_field_T": null}}}, "structure": {"cell": {"a": 4.189, "c": 6.043}, "sites": [["Mn", "2g", 0, 0.5, 0.2483], ["Ni", "1a", 0, 0, 0], ["Ni", "1c", 0.5, 0.5, 0.5], ["Ir", "1b", 0.5, 0.5, 0], ["Pt", "1d", 0, 0, 0.5], ["Al", "2g", 0, 0.5, 0.7539]], "relaxed_in": "r²SCAN", "starting_structure": "a calculated one from the Open Quantum Materials Database"}, "ground_state": {"method": "r²SCAN", "program": "dft", "energy_above_hull_meV_per_atom": 26, "magnetic_order": "ferromagnetic"}, "notes_on_the_results": {"notes": ["The parameters are for atoms at rest. Velocities are for the γ ray of 73 keV. The splitting has the sign of eQVzz, for the ground level's tabulated quadrupole moment Q of +751 mb (Stone, IAEA, INDC(NDS)-0833, 2021).", "At Ir, a coarser mesh of k-points changes the quadrupole splitting by 0.01 mm/s.", "At Ir the calculation gives a contact hyperfine field of −22.7 T, counted as positive along the crystal's net spin moment.", "By Löwdin's projections in the DFT code, Ir's d orbitals hold 8.24 electrons, and dxy + dx²−y² − (dxz + dyz)/2 − dz² is −0.01, with z along the axis of Vzz. These counts move charge from anions to cations, so they compare only between sites with like neighbours, and to about 0.03 electron. A positive imbalance makes Vzz more positive, but uneven p orbitals, which aren't counted, often outweigh it.", "The isomer shift is against Ir metal, from the density at the nucleus by a straight line that is fitted to the measured shifts of 7 sites. So few sites make the known error itself unsure, and five of them are complex ions, which we calculated in salts of our own choice."]}, "run_times": {"this_property": ["r²SCAN single point with electric field gradients, 3 runs (8 atoms, 3,600 k-points, spin-polarised): 62 s to 2.4 min each on 16 vCPUs (Intel Xeon), summing to 5.6 min.", "r²SCAN search for the lowest filling of the orbitals with electric field gradients (8 atoms, 3,600 k-points, spin-polarised): 2.1 min on 16 vCPUs (Intel Xeon).", "r²SCAN single point with electric field gradients on a coarser k-mesh as a check, 3 runs (8 atoms, 1,694 k-points, spin-polarised): 95 s to 2.9 min each on 4 vCPUs (Intel Xeon), summing to 6.3 min.", "r²SCAN search for the lowest filling of the orbitals with electric field gradients on a coarser k-mesh as a check (8 atoms, 1,694 k-points, spin-polarised): 3.0 min on 4 vCPUs (Intel Xeon).", "r²SCAN single point (8 atoms, 810 k-points, spin-polarised): 1.9 min on 4 vCPUs (AMD EPYC).", "Together these used 2.8 vCPU-hours."]}}